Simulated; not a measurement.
{"formula": "Cu3MgFe4O12", "space_group": "Im-3", "property": "band gap", "method": {"name": "HSE06, without phonons or spin–orbit coupling", "program": "dft", "known_error": "In our tests HSE06 left no gap in two magnets that are measured to have one of about 1 eV or more."}, "notes": ["The calculation keeps the crystal's symmetry, so it could miss a gap that needs orbitals or charges to order, or atoms to pair.", "The remaining notes are on the crystal's structure and ground state.", "r²SCAN binds monovalent Cu in oxides too weakly against divalent Cu and the metal, by about 0.1 eV for each Cu atom in our test against measurement. So it makes Cu₂O unstable against CuO and Cu, though the real one is stable.", "r²SCAN+U can choose the wrong magnetic order, or give one to a crystal that really has none."], "caution": "Some of these results are doubtful; see the notes after them.", "values": {"band_gap_eV": 0.0, "sizes_of_the_largest_moments_within_atomic_spheres_μB": {"Fe": 3.87}}, "structure": {"cell": {"a": 7.307}, "sites": [["Cu", "6b", 0, 0.5, 0.5], ["Mg", "2a", 0, 0, 0], ["Fe", "8c", 0.25, 0.25, 0.25], ["O", "24g", 0, 0.1672, 0.3105]], "relaxed_in": "r²SCAN+U (U = 2.5 eV on Fe)", "starting_structure": "a calculated one from the Alexandria database"}, "ground_state": {"method": "r²SCAN+U", "program": "dft", "energy_above_hull_meV_per_atom": 108, "band_gap_eV": 0.0, "magnetic_order": "antiferromagnetic"}, "notes_on_the_results": {"notes": ["Those differ slightly, which adds to the error of any difference between the runs, and can by itself fail a check.", "The remaining notes are on the crystal's structure and ground state.", "In its magnetic order, a distortion strains the crystal by up to 0.7% and shifts atoms by up to 0.01 Å, which is averaged out in the structure that is given.", "The crystal comes out as a metal with its U, which suits insulators: a U favours moments, and an order of charges or orbitals that would open a gap can be missed."]}, "run_times": {"this_property": ["HSE06 single point with band energies (20 atoms, 96 k-points, bands at 6 k-points, spin-polarised): 15 min on 16 vCPUs (AMD EPYC).", "PBEsol+U single point, 2 runs (20 atoms, 16 k-points, spin-polarised): 11 s each on 4 vCPUs (Intel Xeon).", "PBEsol+U search for the lowest filling of the orbitals (20 atoms, 16 k-points, spin-polarised, light settings): 10 s on 4 vCPUs (Intel Xeon).", "HSE06 single point with band energies (20 atoms, 96 k-points, bands at 7 k-points, spin-polarised): 1.8 min on 16 vCPUs (AMD EPYC).", "Together these used 4.4 vCPU-hours."]}}